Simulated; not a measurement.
{"formula": "Co3O2F4", "space_group": "P-1", "property": "band gap", "method": {"name": "HSE06, without phonons or spin–orbit coupling", "program": "dft", "known_error": "In our tests on 44 magnetic insulators of 3d metals, HSE06 missed the measured gap, mostly an edge of absorption, by 0.7 eV on average, and was usually too wide."}, "notes": ["The least direct gap is taken within one spin.", "Coordinates of k are in the reciprocal axes of the conventional cell.", "The remaining notes are on the crystal's structure and ground state.", "r²SCAN+U can choose the wrong magnetic order, or give one to a crystal that really has none."], "values": {"band_gap_eV": 1.98, "gap_type": "indirect, but nearly direct", "valence_top_at": "zone-boundary point k = (0, 0.5, 0)", "conduction_bottom_at": "zone-boundary point k = (0, 0, 0.5)", "least_direct_gap_eV": 2.01, "least_direct_gap_at": "zone-boundary point k = (0, 0.5, 0)", "sizes_of_the_largest_moments_within_atomic_spheres_μB": {"Co": 2.93, "O": 0.32, "F": 0.11}}, "structure": {"cell": {"a": 4.642, "b": 5.612, "c": 7.612, "alpha": 86.47, "beta": 86.93, "gamma": 87.16}, "sites": [["Co", "1a", 0, 0, 0], ["Co", "1e", 0.5, 0.5, 0], ["Co", "2i", 0.0162, 0.6491, 0.3257], ["Co", "2i", 0.4686, 0.1797, 0.3448], ["O", "2i", 0.1979, 0.3589, 0.4454], ["O", "2i", 0.1831, 0.6955, 0.115], ["F", "2i", 0.2265, 0.035, 0.7532], ["F", "2i", 0.308, 0.1919, 0.1065], ["F", "2i", 0.2988, 0.8688, 0.4377], ["F", "2i", 0.3004, 0.5539, 0.7619]], "relaxed_in": "r²SCAN+U (U = 2.3 eV on Co)", "starting_structure": "a calculated one from the Materials Project"}, "ground_state": {"method": "r²SCAN+U", "program": "dft", "energy_above_hull_meV_per_atom": 89, "band_gap_eV": 0.95, "magnetic_order": "ferrimagnetic", "kind_of_order_is_decided_in_this_method": false}, "notes_on_the_results": {"notes": ["Both edges belong to the minority spin.", "The remaining notes are on the crystal's structure and ground state.", "Another structure of this formula, one from the Materials Project in space group Pmn2_1, lies 11 meV per atom below the crystal."]}, "run_times": {"this_property": ["HSE06 single point with band energies (18 atoms, 40 k-points, bands at 4 k-points, spin-polarised): 62 s on 16 vCPUs (AMD EPYC)."]}}